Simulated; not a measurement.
{"series": "Guests making the same hops into vacancies of amorphous Ta₅₀Si₂₀N₃₀, in which only the guest changes", "guest": "La", "host": "amorphous Ta₅₀Si₂₀N₃₀", "what": "One La atom on a site of Ta, hopping into a vacancy of that site's element beside it. A real glass needn't diffuse by vacancies, which can close up, above all when it's warm.", "method": "Plane-wave PAW DFT in our DFT code, in neutral cells at the host's own lattice, with a Gaussian smearing of 0.1 eV and no vibrational terms. r²SCAN relaxed the atoms to about 0.025 eV/Å, and ran climbing-image elastic bands to 0.06, at the one k-point (¼, ¼, ¼) and without the program's default test that a top has only one unstable direction. Its energies are single points with a search for lower electronic states, on a shifted 2×2×2 mesh, with a smooth cutoff centred on 510 eV, and are extrapolated to no smearing. PBEsol and RPBE have the same structures, scaled to the host's volume in that functional, with no relaxation or search of their own, so a very low barrier can come out negative. They start from r²SCAN's state, or for a foreign guest from V to Ni afresh, with a moment on it.", "search": "The learned potential PET-MAD-S 1.6 tried 24 random vacancies, each with up to three of its nearest like atoms. 23 stayed open at both ends of a hop with a barrier, and each took its easiest such hop. r²SCAN ran 12 of them for the host's own atom, and these are among those that it confirmed. So they aren't a fair sample of all its sites, and probably favour that atom over a guest. A guest starts from that atom's band. The potential also relaxed three bowed paths for it, and r²SCAN ran the lowest that went another way, if that was about as low. Other neighbours' hops, and the vacancy's way back round the guest, weren't tried.", "definitions": "The substitution energy is that of exchanging a host atom for the guest, with both elements as reservoirs. It and the binding count from any lower state to which the host relaxed once its atom was put back (host_settled_by_eV). A vacancy's formation energy is against its own element too. The binding is positive where the guest makes the vacancy cheaper to form. The barrier is the path's top over its start. The activation over the host's own atom is the guest's barrier, less that atom's on the same hop and less the binding. An element's reference is its crystal, relaxed in each functional: double hexagonal close-packed La; body-centred cubic Ta. A rate is (kT/h) exp(−barrier/kT), with that prefactor assumed, for a guest that is already at the start. It ignores the hop back, and so is no rate of diffusion. Neighbours lie within 0.45 Å of the sum of the two covalent radii. Charges and volumes are Bader's, and are null where the program warned of unstable basins at or beside the guest, and for Be, whose charges proved erratic. Moments are Hirshfeld's, and in a host that is otherwise no magnet a small one on the cell alone may be an artefact. atoms_near lists those within 3.6 Å of the guest, by their x, y and z from it in Å. band is at the one k-point, and gives each image's distance of the guest from its start in Å, and its energy in eV. Of the other bands, an unfinished one was usually stopped as too high, so its top is no saddle, and one to no well ends under 0.05 eV below its top. band's_warnings are the program's own codes. estimated_change_at_a_relaxed_volume_eV comes from the pressures and the bulk modulus, and isn't included in any value.", "lab_check": "This sort of host hasn't been checked. In metallic glasses, changes between guests in the main method's mean activation over the host's own atom missed those in measured activation energies of diffusion by 105% of their size.", "known_errors": "Sites differ, and one guest's barriers in one host scatter by a median 60% of their mean. A missed path leaves a barrier too high. Twice as many bowed paths from another seed moved 48 barriers by a mean of 0.000 eV (0.0% of their mean size). Going from the one k-point to the mesh moved 1309 barriers of voids and vacancies by a mean of 0.05 eV (5% of their mean size), and a 3×3×3 mesh then moved 16 voids' barriers by a mean of 0.02 eV (1% of their mean size). VASP's r²SCAN, on the same structures, differed from 23 barriers by a mean of 0.005 eV (0.5% of their mean size). The test of a top's order left 13 voids' barriers unchanged, 12 of them in metallic glasses. Three more, in trial cells of nitrides, gave no comparison, as the repeat found a lower start. No larger cell was tried.", "the_host": {"cells": "3 periodic cells with no surface, chosen from four or five for a low energy and no strong Bragg peak, though so small a cell can be partly ordered or demixed. Learned potentials quenched them from the melt (NEP89, under 1 GPa, at about 9, 30 and 100 K/ps), with springs to keep hot anions from pairing. The learned PET-MAD-S 1.6 annealed each briefly and kept whichever of 750 or more local disturbances, swaps of unlike atoms among them, lowered it, and r²SCAN relaxed it to about zero stress. Such a glass can still settle further, and a deposited film can be more porous, less pure or crystalline.", "atoms_in_a_cell": {"N": 33, "Si": 22, "Ta": 55}, "in_r²SCAN_without_spin": {"density_g_cm3": 12.28, "one_cell's_rough_bulk_modulus_GPa": 220, "states_at_the_Fermi_level_per_eV_and_atom": 0.37, "mean_Bader_charges_e": {"N": -1.72, "Si": -0.85, "Ta": 1.37}}}, "over_the_hops": {"on_Ta_sites": {"substitution_energy_eV": {"count": 4, "mean": {"r²SCAN": 0.89, "PBEsol": 0.77, "RPBE": 0.76}, "r²SCAN's_range": [0.02, 1.82], "r²SCAN's_standard_error": 0.38, "methods'_agreement_beyond_0.05_eV": {"on_each_member's_sign": {"agree": 3, "disagree": 0, "too_close_to_tell": 1}, "on_each_pair's_order": {"agree": 6, "disagree": 0}}}, "binding_to_the_vacancy_eV": {"count": 2, "mean": {"r²SCAN": 1.41, "PBEsol": 1.36, "RPBE": 1.28}, "r²SCAN's_range": [0.81, 2.0], "r²SCAN's_standard_error": 0.6, "methods'_agreement_beyond_0.05_eV": {"on_each_member's_sign": {"agree": 2, "disagree": 0}, "on_each_pair's_order": {"agree": 1, "disagree": 0}}}, "barrier_eV": {"count": 1, "mean": {"r²SCAN": 1.01, "PBEsol": 1.27, "RPBE": 1.04}, "methods'_agreement_beyond_0.05_eV": {"on_each_member's_sign": {"agree": 1, "disagree": 0}}}, "activation_over_the_host's_own_atom_eV": {"count": 1, "mean": {"r²SCAN": -1.97, "PBEsol": -1.66, "RPBE": -1.64}, "methods'_agreement_beyond_0.05_eV": {"on_each_member's_sign": {"agree": 1, "disagree": 0}}}}}, "hops": [{"hop": 1, "cell": 1, "between_sites_of": "Ta", "no_barrier": "From both sites the guest relaxed to within 1 Å of one place, so it makes no hop between them.", "substitution_energy_eV": {"r²SCAN": 1.82, "PBEsol": 1.63}, "binding_to_the_vacancy_eV": {"r²SCAN": 2.0, "PBEsol": 1.96, "RPBE": 1.82}, "barrier_of_the_host's_own_atom_eV": {"r²SCAN": 1.83, "PBEsol": 1.65, "RPBE": 1.61}, "vacancy's_formation_energy_with_no_guest_eV": {"r²SCAN": 1.97, "PBEsol": 2.22, "RPBE": 1.62}, "in_r²SCAN": {"with_no_vacancy": {"distance_from_the_site_Å": 0.2, "neighbours": {"N": {"count": 2, "shortest_Å": 2.38, "mean_Å": 2.4}, "Si": {"count": 4, "shortest_Å": 2.78, "mean_Å": 2.99}, "Ta": {"count": 9, "shortest_Å": 2.94, "mean_Å": 3.31}}, "charge_e": 1.16, "volume_Å³": 18.5, "moment_μB": 0.0}, "at_the_start": {"neighbours": {"N": {"count": 2, "shortest_Å": 2.4, "mean_Å": 2.58}, "Si": {"count": 4, "shortest_Å": 2.91, "mean_Å": 3.23}, "Ta": {"count": 10, "shortest_Å": 3.2, "mean_Å": 3.49}}, "charge_e": 1.39, "volume_Å³": 20.5, "moment_μB": 0.0}}}, {"hop": 2, "cell": 1, "between_sites_of": "Ta", "doubts": ["Some of these results are doubtful; see the notes after them."], "barrier_eV": {"r²SCAN": 1.01, "PBEsol": 1.27, "RPBE": 1.04}, "end_over_start_eV": {"r²SCAN": 0.97, "PBEsol": 1.09, "RPBE": 0.93}, "substitution_energy_eV": {"r²SCAN": 0.02, "PBEsol": -0.03, "RPBE": -0.08}, "binding_to_the_vacancy_eV": {"r²SCAN": 0.81, "PBEsol": 0.75, "RPBE": 0.73}, "activation_over_the_host's_own_atom_eV": {"r²SCAN": -1.97, "PBEsol": -1.66, "RPBE": -1.64}, "barrier_of_the_host's_own_atom_eV": {"r²SCAN": 2.17, "PBEsol": 2.18, "RPBE": 1.96}, "vacancy's_formation_energy_with_no_guest_eV": {"r²SCAN": 1.05, "PBEsol": 1.35, "RPBE": 0.87}, "log10_of_the_hop's_rate_per_s": {"100 °C": {"r²SCAN": -0.8, "PBEsol": -4.2, "RPBE": -1.2, "spread": 3.4}, "400 °C": {"r²SCAN": 5.6, "PBEsol": 3.7, "RPBE": 5.3, "spread": 1.9}}, "in_r²SCAN": {"with_no_vacancy": {"distance_from_the_site_Å": 0.3, "neighbours": {"N": {"count": 4, "shortest_Å": 2.44, "mean_Å": 2.69}, "Si": {"count": 4, "shortest_Å": 2.93, "mean_Å": 3.0}, "Ta": {"count": 10, "shortest_Å": 3.21, "mean_Å": 3.37}}, "charge_e": 1.33, "volume_Å³": 18.5, "moment_μB": 0.0}, "at_the_start": {"neighbours": {"N": {"count": 3, "shortest_Å": 2.44, "mean_Å": 2.6}, "Si": {"count": 4, "shortest_Å": 2.85, "mean_Å": 3.02}, "Ta": {"count": 9, "shortest_Å": 3.22, "mean_Å": 3.46}}, "charge_e": 1.47, "volume_Å³": 19.6, "moment_μB": 0.0}, "at_the_top": {"neighbours": {"N": {"count": 2, "shortest_Å": 2.36, "mean_Å": 2.62}, "Si": {"count": 5, "shortest_Å": 2.76, "mean_Å": 3.02}, "Ta": {"count": 10, "shortest_Å": 3.21, "mean_Å": 3.79}}, "charge_e": null, "moment_μB": 0.0, "atoms_near": "N 1.06 1.95 -0.81; Si 0.37 -2.71 -0.34; Si -1.50 -1.04 2.16; N 0.42 -0.87 -2.72; Si -2.22 1.97 0.21; Si 0.84 1.45 2.67; Ta 1.63 0.85 -2.63; Ta 0.21 3.16 0.78; Ta -2.29 -2.48 0.08; Si -2.62 -0.81 -1.99; N -0.44 1.72 -3.09"}, "moving_most_across_the_top": "the guest", "at_the_end": {"neighbours": {"N": {"count": 3, "shortest_Å": 2.37, "mean_Å": 2.63}, "Si": {"count": 5, "shortest_Å": 2.82, "mean_Å": 3.0}, "Ta": {"count": 9, "shortest_Å": 3.04, "mean_Å": 3.52}}, "charge_e": 1.46, "volume_Å³": 19.2, "moment_μB": 0.0}, "jump_Å": 2.18, "neighbours_left_behind": 9, "other_atoms_that_moved_over_1_Å": [], "band": [[0.0, 0.0], [0.3, 0.11], [0.6, 0.37], [0.9, 0.68], [1.3, 0.96], [1.7, 1.04], [2.0, 0.97], [2.2, 0.86]], "moved_with_spin": false, "rise_in_the_cell's_pressure_from_start_to_top_GPa": 0.71, "estimated_change_at_a_relaxed_volume_eV": {"barrier": -0.05}}, "notes_on_the_results": {"doubts": ["The end lies under 0.05 eV below the top, on the band or in the single points, so the guest may fall straight back."]}}, {"hop": 3, "cell": 2, "between_sites_of": "Ta", "no_barrier": "From both sites the guest relaxed to within 1 Å of one place, so it makes no hop between them.", "no_binding": "The guest's places with and without the vacancy are 2.7 Å apart, so the difference between two sites would count as binding.", "doubts": ["At the start, the guest lies over 1 Å from its place in the hop of the host's own atom."], "substitution_energy_eV": {"r²SCAN": 0.62, "PBEsol": 0.52, "RPBE": 0.58}, "barrier_of_the_host's_own_atom_eV": {"r²SCAN": 1.39, "PBEsol": 1.46, "RPBE": 1.3}, "vacancy's_formation_energy_with_no_guest_eV": {"r²SCAN": 1.2, "PBEsol": 1.54, "RPBE": 0.99}, "host_settled_by_eV": {"r²SCAN": 0.08}, "in_r²SCAN": {"with_no_vacancy": {"distance_from_the_site_Å": 0.8, "neighbours": {"N": {"count": 4, "shortest_Å": 2.48, "mean_Å": 2.59}, "Si": {"count": 3, "shortest_Å": 2.79, "mean_Å": 3.1}, "Ta": {"count": 12, "shortest_Å": 3.02, "mean_Å": 3.59}}, "charge_e": 1.48, "volume_Å³": 19.1, "moment_μB": 0.0}, "at_the_start": {"neighbours": {"N": {"count": 4, "shortest_Å": 2.31, "mean_Å": 2.65}, "Si": {"count": 3, "shortest_Å": 2.82, "mean_Å": 2.92}, "Ta": {"count": 10, "shortest_Å": 3.01, "mean_Å": 3.59}}, "charge_e": 1.54, "volume_Å³": 19.1, "moment_μB": 0.0, "atoms_near": "N 1.73 -0.84 -1.29; N -1.09 -2.11 -1.26; N -2.75 -0.01 0.20; Si 1.81 0.94 1.94; N -0.17 2.76 0.63; Si -0.81 0.75 -2.67; Ta -2.05 2.18 0.29; Si 1.09 -1.89 2.16; Ta 0.43 -1.71 -2.73; Ta -2.63 -2.18 0.11; Ta 2.55 -2.36 -0.19; Ta -2.69 -0.01 2.26; Ta -0.40 1.98 2.91"}}}, {"hop": 4, "cell": 3, "between_sites_of": "Ta", "no_barrier": "From both sites the guest relaxed to within 1 Å of one place, so it makes no hop between them.", "no_binding": "The guest's places with and without the vacancy are 1.0 Å apart, so the difference between two sites might count as binding.", "substitution_energy_eV": {"r²SCAN": 1.1, "PBEsol": 0.98, "RPBE": 0.95}, "barrier_of_the_host's_own_atom_eV": {"r²SCAN": 1.68, "PBEsol": 1.61, "RPBE": 1.57}, "in_r²SCAN": {"with_no_vacancy": {"distance_from_the_site_Å": 0.1, "neighbours": {"N": {"count": 2, "shortest_Å": 2.35, "mean_Å": 2.46}, "Si": {"count": 5, "shortest_Å": 2.85, "mean_Å": 3.11}, "Ta": {"count": 12, "shortest_Å": 2.79, "mean_Å": 3.49}}, "charge_e": 1.06, "volume_Å³": 18.7, "moment_μB": 0.0}, "at_the_start": {"neighbours": {"N": {"count": 4, "shortest_Å": 2.41, "mean_Å": 2.61}, "Si": {"count": 4, "shortest_Å": 2.97, "mean_Å": 3.09}, "Ta": {"count": 11, "shortest_Å": 3.12, "mean_Å": 3.67}}, "charge_e": 1.58, "volume_Å³": 19.2, "moment_μB": 0.0}}}], "run_times": ["r²SCAN relaxations and elastic bands in our DFT code, for a hop into a vacancy, 4 runs (109 atoms): 32 to 40 s each on one H200.", "searches for lower electronic states, and single points in r²SCAN, PBEsol and RPBE, in our DFT code, 7 runs (109 to 110 atoms): 40 to 133 s each on one H200.", "a search for paths on the learned potential PET-MAD-S 1.6, 4 runs (109 atoms): 54 to 472 s each on 4 vCPUs (AMD EPYC).", "r²SCAN relaxations and elastic bands in our DFT code, for a hop into a vacancy, 4 runs (109 atoms): 19 to 48 s each on one H100.", "searches for lower electronic states, and single points in r²SCAN, PBEsol and RPBE, in our DFT code, 9 runs (109 to 110 atoms): 39 to 139 s each on one H100.", "r²SCAN relaxations in our DFT code, of a guest on the host's site, 4 runs (110 atoms): 212 to 538 s each on 8 vCPUs (AMD EPYC).", "r²SCAN relaxation of an element's crystal in our DFT code, 2 runs (1 to 4 atoms): 11 to 338 s each on 8 vCPUs (AMD EPYC).", "PBEsol relaxation of an element's crystal in our DFT code, 2 runs (1 to 4 atoms): 8 to 19 s each on 8 vCPUs (AMD EPYC).", "RPBE relaxation of an element's crystal in our DFT code, 2 runs (1 to 4 atoms): 9 to 20 s each on 8 vCPUs (AMD EPYC)."]}